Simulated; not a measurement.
{"formula": "ZrTe", "space_group": "P-6m2", "property": "lattice thermal conductivity", "of": {"temperature_K": 600}, "method": {"name": "the phonons' Boltzmann equation with three-phonon, four-phonon and isotope scattering but none by electrons, and wave-like tunnelling between branches, on forces from r²SCAN", "program": "The DFT code, phono3py 4.13 and FourPhonon 1.3, with our own scripts for the force constants", "known_error": "In our test on six metals, against the lattice's part in published calculations that have the electrons' scattering, three came within 15% and three were about 2 to 4 times too high, and four carbides and nitrides that we checked for their high values were 4 to 9 times too high."}, "notes": ["The conductivity is a mean over directions, for the perfect lattice as it is at 0 K, whether or not that survives to this temperature.", "The force constants were fitted to the forces in 86 randomly displaced supercells, without the long-range forces of Born charges, which need a gap.", "In r²SCAN the crystal has no gap, or one of under 0.1 eV. Heat that electrons carry, which is most of a good metal's, is left out, and so is their scattering of phonons. In our test, InAs, InSb and black phosphorus, whose calculated gaps are under 0.1 eV, came within 13% of their measured conductivities. Cu, TiC and θ-TaN came within 15% of the lattice's part in published calculations that have that scattering, but W was 4 times as high. Al was about 2 to 3.5 times as high as published even without it.", "The strongest bonds set the cubic forces' share, which says little of a loosely held atom.", "The carriers' medians are weighted by the heat that each mode carries, and that of the free path needn't be the product of the other two. These medians follow whichever modes still carry the heat, so more scattering can raise them.", "Branches are counted from the lowest at each wavevector.", "The phonons' mesh has 11,109 wavevectors, and a listed mode's share of the heat is that of all its equivalent wavevectors together. The modes nearest Γ also stand for the longer waves that the mesh misses, so their shares, and those of the lowest frequencies, depend on the mesh.", "The grains' walls are taken to scatter every phonon.", "The heat capacity and the diffusivity too are the vibrations' alone.", "The supercells' electrons are smeared by 0.2 eV, which weakens any anomaly that comes from the Fermi surface.", "Wavevectors q are in the reciprocal axes of the conventional cell.", "The values leave out spin–orbit coupling."], "caution": "The crystal's structure or ground state is in some doubt; see the notes after the results.", "structure": {"cell": {"a": 3.806, "c": 3.869}, "sites": [["Zr", "1a", 0, 0, 0], ["Te", "1d", "1/3", "2/3", 0.5]], "relaxed_in": "r²SCAN", "starting_structure": "a measured one from the Crystallography Open Database"}, "values": {"conductivity_W_per_m_K": 12, "conductivity_by_axis_W_per_m_K": {"a": 9.2, "b": 9.2, "c": 18}, "isotopically_pure_conductivity_W_per_m_K": 13, "conductivity_in_100_nm_grains_W_per_m_K": 8.3, "lattice_thermal_diffusivity_mm2_per_s": 7.2, "isochoric_heat_capacity_MJ_per_m3_K": 1.69, "heat_carriers": {"median_free_path_nm": 24, "median_speed_km_per_s": 2.5, "median_lifetime_ps": 8.8, "percent_of_heat_capacity_that_carries_half_the_heat": 5.7}, "frequency_below_which_heat_is_carried_cm-1": {"50%": 85, "90%": 140}, "percent_of_heat_by_frequency_cm-1": {"0 to 20": 11, "20 to 40": 11, "40 to 60": 12, "60 to 80": 13, "80 to 100": 15, "100 to 120": 16, "120 to 140": 13, "140 to 160": 6, "over 160": 4}, "percent_of_heat_by_branch": {"1": 35, "2": 23, "3": 37, "4": 2, "5": 1, "6": 1}, "modes_that_carry_the_most_heat": [{"branch": 3, "at": "q = (1/23, 0, 0)", "equivalent_wavevectors": 6, "frequency_cm-1": 19, "speed_km_per_s": 4.3, "lifetime_ps": 370, "percent_of_heat": 5.1}, {"branch": 1, "at": "q = (1/23, 0, 1/21)", "equivalent_wavevectors": 12, "frequency_cm-1": 15, "speed_km_per_s": 2.5, "lifetime_ps": 330, "percent_of_heat": 2.5}, {"branch": 1, "at": "q = (1/23, 0, 0)", "equivalent_wavevectors": 6, "frequency_cm-1": 10, "speed_km_per_s": 2.3, "lifetime_ps": 570, "percent_of_heat": 2.2}, {"branch": 3, "at": "q = (0, 0, 1/21)", "equivalent_wavevectors": 2, "frequency_cm-1": 21, "speed_km_per_s": 5.2, "lifetime_ps": 190, "percent_of_heat": 1.2}, {"branch": 3, "at": "q = (1/23, 1/23, 0)", "equivalent_wavevectors": 6, "frequency_cm-1": 33, "speed_km_per_s": 4.3, "lifetime_ps": 120, "percent_of_heat": 1.2}, {"branch": 3, "at": "q = (2/23, 1/23, 0)", "equivalent_wavevectors": 12, "frequency_cm-1": 50, "speed_km_per_s": 4.2, "lifetime_ps": 62, "percent_of_heat": 1.0}, {"branch": 3, "at": "q = (2/23, 0, 0)", "equivalent_wavevectors": 6, "frequency_cm-1": 38, "speed_km_per_s": 4.3, "lifetime_ps": 100, "percent_of_heat": 0.9}, {"branch": 3, "at": "q = (1/23, 0, 1/21)", "equivalent_wavevectors": 12, "frequency_cm-1": 33, "speed_km_per_s": 5.5, "lifetime_ps": 16, "percent_of_heat": 0.6}], "heat_capacity_weighted_anharmonic_linewidth_percent_of_frequency": 0.77, "cubic_forces_at_classical_thermal_displacements_percent_of_harmonic": 20, "four_phonon_percent_of_heat_carrying_phonons_scattering": 10, "tunnelling_percent_of_conductivity": 0}, "ground_state": {"method": "r²SCAN", "program": "dft", "energy_above_hull_meV_per_atom": 0, "magnetic_order": "none"}, "notes_on_the_results": {"notes": ["The conductivity would be 15% higher without four-phonon scattering, and 4% lower in the relaxation-time approximation.", "Our own correction for the longest sound waves, which phono3py's mesh samples poorly, gives 5% of the conductivity.", "A separate calculation of its harmonic spectrum, by frozen waves, found no imaginary mode at its own wavevectors.", "The remaining notes are on the crystal's structure and ground state.", "The ground state's bands, in r²SCAN, touch or overlap only slightly, and that functional can close a real gap."]}, "run_times": {"this_property": ["Drawing of randomly displaced supercells: 1 s on 4 vCPUs (AMD EPYC).", "r²SCAN single point, 88 runs: from 9 s (18 atoms, 45 k-points) to 73 s (32 atoms, 40 k-points) on 16 vCPUs, summing to 35 min.", "r²SCAN single point, 2 runs (16 atoms, 42 k-points): 21 to 22 s each on 4 vCPUs (AMD EPYC).", "phono3py and FourPhonon, phonon Boltzmann transport with three-phonon scattering and randomly sampled four-phonon processes, after a fit of force constants to given forces (2 atoms, 11,109 three-phonon q-points): 4.9 min on 16 vCPUs (AMD EPYC).", "Together these used 11 vCPU-hours."]}}